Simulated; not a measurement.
{"formula": "InAlN2", "space_group": "Pmc2_1", "property": "core-level binding energy in X-ray photoemission", "of": {"line": "N 1s"}, "method": {"name": "HSE06 without the valence electrons' spin–orbit coupling, with a core electron taken out of one atom in a supercell of 64 atoms, and the valence electrons relaxed (ΔSCF)", "program": "dft", "known_error": "In our tests without moments, this calculation in HSE06 missed 25 measured lines of B to Ti by 0.45 eV on average, mostly on the low side."}, "notes": ["The hole leaves the supercell charged. The DFT code adds 0.40 eV for its periodic images, with the electrons' permittivity of 5.4 to 5.6 that it gives in r²SCAN.", "Counted from the valence band's top, an energy tells as much of that top as of the atom's charge, and a spectrum that is counted from the Fermi level would lie higher.", "The sites of N are numbered as the structure lists them, and a value without a site is the mean over its atoms.", "The energies are the calculation's own, with no measured line to set their scale. In the supercell, the DFT code's search for a lower state of the electrons was off. Satellites, vibrations and surfaces are left out.", "The remaining notes are on the crystal's structure and ground state.", "The gap in r²SCAN is typically 20 to 30% too narrow, by our tests."], "structure": {"cell": {"a": 3.294, "b": 5.771, "c": 5.372}, "sites": [["In", "2a", 0, 0.176, 0], ["Al", "2b", 0.5, 0.3394, 0.4984], ["N", "2a", 0, 0.1893, 0.5937], ["N", "2b", 0.5, 0.3659, 0.1484]], "relaxed_in": "r²SCAN", "starting_structure": "an ordered model of a disordered alloy, made by putting other elements into a structure from the Materials Project or the Crystallography Open Database and relaxing it with the learned potential PET-OMat"}, "values": {"binding_energy_from_the_valence_band_top_eV": 394.12, "binding_energy_from_the_valence_band_top_by_site_eV": {"N1": 394.24, "N2": 394.0}, "counted_from": "the valence band's top"}, "ground_state": {"method": "r²SCAN", "program": "dft", "energy_above_hull_meV_per_atom": 39, "magnetic_order": "none"}, "notes_on_the_results": {"notes": ["The same calculation in plain r²SCAN gives a mean of 395.08 eV. Part of that difference is the core's own, and alike in all of the element's crystals.", "The remaining notes are on the crystal's structure and ground state.", "Another structure of this formula, one from the Materials Project in space group Pna2_1, lies 26 meV per atom below the crystal."]}, "run_times": {"this_property": ["HSE06 single point (8 atoms, 64 k-points): 12 s on 16 vCPUs (AMD EPYC).", "r²SCAN DFPT permittivity and Born charges with their ground state (8 atoms, 168 k-points, 832-point k-mesh for the density and further k-points of its own for the field's response): 36 s on 16 vCPUs (AMD EPYC).", "pydefect, image-charge correction: 2 s on 4 vCPUs (AMD EPYC).", "HSE06 ΔSCF core-level binding energy from a ground state and a spin-polarised core-hole run, 2 runs (64 atoms, 2×2×2 k-mesh): 11 to 12 min each on 32 vCPUs (AMD EPYC).", "r²SCAN single point (8 atoms, 64 k-points): 5 s on 4 vCPUs (AMD EPYC).", "r²SCAN ΔSCF core-level binding energy from a ground state and a spin-polarised core-hole run, 2 runs (64 atoms, 2×2×2 k-mesh): 49 to 58 s each on 16 vCPUs (AMD EPYC).", "Together these used 13 vCPU-hours."]}}